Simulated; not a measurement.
{"material": "amorphous LaAlO₃", "defect": "interstitial B", "method": "These results are calculated by density functional theory, in the hybrid HSE06 unless a key names another functional. The film is modelled by 6 periodic cells, with no surface, which were chosen from 8 for a low energy and a wide gap. First the learned potential PET-MAD-S 1.6 quenched them from the melt at about 60 K/ps, with springs to keep hot anions from pairing. r²SCAN then aged each by keeping whichever of over 100 local disturbances lowered it, and r²SCAN+rVV10 relaxed it to zero stress. Plain r²SCAN then relaxed its atoms once more. Each site is a random hollow of a cell. The film only relaxes about the defect, and isn't melted or annealed with it, so an impurity that was there during growth may be bonded otherwise. The search can move the defect by a bond or more, and to another place at each charge. Our plane-wave PAW DFT code relaxed each charge at fixed volume and spin, first in r²SCAN (500 eV) from distorted starts and from the neighbouring charges' structures, and then in HSE06 (450 eV) from the best of those, at the k-point (¼, ¼, ¼), with Γ too for the band edges. Spin–orbit coupling and zero-point motion are left out. Charged cells have Kumagai and Oba's correction, and vertical levels that of Gake et al., both in our own code, with the film's dielectric constants from perturbation theory in r²SCAN, at Γ in one to three of its cells.", "known_error": "In our tests, mostly on vacancies, H and main-group guests in oxides and nitrides, a site's thermodynamic level in HSE06 moved by 0.05 eV in VASP at the same structures (root mean square), by 0.2 in a cell four times as large, and by 0.2 with 60% more starts, which moved a mean of six sites by 0.1. Most hardly moved, and a few by 1 eV or more. Those starts moved HSE06's vertical levels by 0.4 eV, and formation energies in both HSE06 and r²SCAN by 0.2, apart from two sites in Si₃N₄. Where we compared them, HSE06's gaps of such cells lay from about 1.5 eV under measured ones (SiO₂ and AlN) to about 1 over (Nb₂O₅), so whether a level near an edge is in a real film's gap isn't settled.", "check_against_measurements": "In HSE06, eleven vertical levels in amorphous oxides were 0.9 eV from measured absorption, photoemission and detrapping energies (root mean square), which misses our bar of 0.6, though an absorption also has the attraction that these leave out. The error in a change was 1.2 eV, against 2.1 for predicting none. HSE06's thermodynamic levels in two silicate glasses failed against redox potentials in melts: under 80% of pairs were in order, and changes were worse than predicting none. A melt compensates each charge and these cells don't, and the errors follow the defect's charge, by about 1 eV for each unit.", "definitions": "A level is the Fermi level at which two relaxed charges are equal in energy, whatever barrier lies between them. A vertical level keeps the atoms of its first charge, and has no attraction between electron and hole. Each method's edges are its own highest filled and lowest empty levels of the same cell with nothing added. They can be tail states, and they and the film's own traps can lie on the miscoordinated atoms that a fast quench leaves. U is the level at which a charge gains an electron less that at which it loses one. It is given only at sites where every carrier is on or beside the defect, and the spin on the B changes in both steps with no bond between anions made or broken, so its mean needn't be the difference of the mean levels. A carrier counts as spread if under about half of it lies in a sphere of 15 atoms' volume. So small a cell can't hold a shallow, hydrogen-like state. A state with no unpaired electron is spin-restricted. Each method has its own state of each charge, which is the lowest that it found, except that one with a spread carrier has to be 0.7 eV lower to count, and one with a carrier trapped elsewhere 0.5 eV. Charges that weren't tried can be lower, as the film itself can trap further carriers. A bond is any contact within 0.45 Å of the covalent radii's sum that no third atom bridges at over 80°. Formation energies have the Fermi level at the method's own valence edge, and exchange atoms with α-rhombohedral B. They leave out what the glass itself gained, where undoing the defect shows a gain. If the B held all the change, its formal valence would be the charge. An atom's spin or share is that in its Voronoi cell.", "charges_tried": ["+3", "+2", "+1"], "site": "6 of 6", "place_angstrom": [8.18, 1.82, 6.66], "the_host_cells_atoms_by_number_of_bonds_in_r2scan": {"Al": {"4": 16, "5": 5}, "La": {"6": 9, "7": 7, "8": 5}, "O": {"3": 21, "4": 41, "5": 1}}, "structure_before_relaxing_made_from_the_r2scan_host": {"lattice_angstrom": [[11.279, -0.109, -0.594], [-0.114, 11.239, 0.121], [-0.589, 0.108, 11.997]], "positions_angstrom": {"Al1": [9.94, 8.57, 10.46], "Al2": [1.31, 3.86, 5.98], "Al3": [10.45, 3.43, 3.3], "Al4": [5.85, 9.24, 1.19], "Al5": [0.14, 8.69, 5.21], "Al6": [9.59, 3.07, 6.33], "Al7": [3.1, 6.09, 8.29], "Al8": [7.46, 5.96, 12.18], "Al9": [9.51, 1.26, 1.74], "Al10": [6.97, 2.63, 9.95], "Al11": [7.73, 1.95, 4.01], "Al12": [1.02, 6.56, 10.64], "Al13": [4.09, 8.03, -1.28], "Al14": [3.2, 5.83, 5.51], "Al15": [5.57, 4.39, 4.13], "Al16": [6.9, 6.48, 2.33], "Al17": [8.65, 10.23, 0.07], "Al18": [3.39, 0.26, 1.31], "Al19": [0.38, 6.06, 7.49], "Al20": [2.9, 1.43, 7.67], "Al21": [5.07, 5.32, 10.15], "La22": [3.29, 6.24, 1.86], "La23": [3.0, 9.24, 7.44], "La24": [2.47, 3.36, 10.62], "La25": [6.49, 8.39, 9.4], "La26": [5.67, 3.47, 7.23], "La27": [9.36, 8.52, 7.25], "La28": [5.06, 0.09, 10.19], "La29": [9.08, 5.77, 5.07], "La30": [-0.38, 6.76, 2.0], "La31": [3.41, 9.26, 3.7], "La32": [6.19, -0.03, 6.46], "La33": [8.96, 0.56, 8.91], "La34": [5.91, 2.95, 1.12], "La35": [8.55, 9.72, 3.63], "La36": [10.47, 3.39, 11.4], "La37": [0.28, 0.66, 5.88], "La38": [0.44, 10.24, 2.09], "La39": [1.14, 11.13, 10.22], "La40": [2.35, 2.95, 2.93], "La41": [5.87, 7.34, 5.69], "La42": [8.49, 5.42, 9.06], "O43": [10.05, 6.24, 7.57], "O44": [7.8, 10.11, 7.71], "O45": [4.28, 4.52, 11.52], "O46": [10.02, 9.05, 0.05], "O47": [1.57, 4.68, 1.62], "O48": [5.45, 8.87, -0.49], "O49": [0.56, 2.77, 4.67], "O50": [4.42, 1.54, 6.82], "O51": [6.34, 4.17, 9.41], "O52": [10.55, 2.68, 1.72], "O53": [10.29, 0.15, 2.89], "O54": [5.69, 7.78, 2.22], "O55": [6.78, 5.72, 3.92], "O56": [6.08, 1.93, 11.24], "O57": [4.24, 6.98, 9.54], "O58": [7.68, 0.33, 4.65], "O59": [6.68, 1.51, 8.58], "O60": [2.32, 4.55, 4.65], "O61": [10.34, 9.75, 5.46], "O62": [2.46, 0.36, 2.83], "O63": [4.8, 9.48, 5.58], "O64": [2.11, 10.65, 0.44], "O65": [2.74, 9.44, 9.84], "O66": [7.03, 6.85, 7.61], "O67": [8.15, 7.94, 5.11], "O68": [3.2, 1.43, 9.42], "O69": [1.76, 11.21, 7.68], "O70": [3.74, 1.91, 0.81], "O71": [6.9, 5.05, 1.28], "O72": [7.93, 1.84, 2.27], "O73": [5.0, 10.03, 8.38], "O74": [-0.17, 7.5, 11.46], "O75": [1.76, 8.05, 2.31], "O76": [3.71, 7.02, 6.89], "O77": [9.73, 0.44, 0.22], "O78": [6.35, 2.88, 4.53], "O79": [10.95, 4.28, 6.1], "O80": [9.6, 5.23, -0.3], "O81": [10.29, 5.15, 3.21], "O82": [9.19, 2.9, 4.52], "O83": [7.48, 9.91, 1.35], "O84": [4.47, 4.18, 2.79], "O85": [6.51, 6.32, 10.75], "O86": [10.36, 9.87, 9.31], "O87": [1.48, 6.78, 8.87], "O88": [7.29, 10.44, 10.52], "O89": [0.49, 1.96, 10.84], "O90": [10.61, 8.47, 3.05], "O91": [1.66, 9.57, 5.23], "O92": [8.7, 2.83, 9.94], "O93": [10.01, 1.5, 6.92], "O94": [2.48, 7.03, 11.57], "O95": [4.65, 10.42, 1.75], "O96": [8.7, 7.77, 9.56], "O97": [3.88, 4.6, 8.82], "O98": [0.07, 7.25, 6.17], "O99": [4.83, 4.97, 5.63], "O100": [0.63, 4.86, 10.64], "O101": [8.22, 4.0, 6.88], "O102": [8.39, 7.03, 1.53], "O103": [3.68, 6.97, 4.21], "O104": [1.99, 5.31, 6.94], "O105": [1.78, 2.51, 6.96], "B106": [8.18, 1.82, 6.66]}}, "gap_in_hse06_ev": 5.2, "gap_in_r2scan_ev": 4.15, "levels": [{"charges": "+3/+2", "above_valence_edge_in_hse06_ev": 4.22, "below_conduction_edge_in_hse06_ev": 0.98, "above_valence_edge_in_r2scan_ev": 3.23}, {"charges": "+2/+1", "above_valence_edge_in_hse06_ev": 3.59, "below_conduction_edge_in_hse06_ev": 1.61, "above_valence_edge_in_r2scan_ev": 2.87}, {"charges": "+3/+1", "above_valence_edge_in_hse06_ev": 3.9, "below_conduction_edge_in_hse06_ev": 1.3, "above_valence_edge_in_r2scan_ev": 3.05}], "vertical_levels": [{"from_charge": "+1", "to_charge": "+2", "above_valence_edge_in_hse06_ev": 2.15, "below_conduction_edge_in_hse06_ev": 3.05}], "u_by_charge_in_hse06_ev": {"+2": -0.63}, "states_in_hse06": [{"charge": "+3", "unpaired_electrons": 0, "lowest_of_the_charges_tried_at_fermi_levels": "below 3.90 eV", "formation_energy_in_r2scan_ev": -8.17, "correction_included_in_hse06_ev": 1.0, "bonds_of_the_added_B": "O at 1.47, O at 1.47, O at 1.49, O at 1.52 Å", "unpaired_electrons_tried_in_either_method": [0], "starts": {"HSE06": 1, "r²SCAN": 15}, "largest_force_ev_per_angstrom": 0.008, "relaxed_positions_of_atoms_that_moved_over_0.15_angstrom": {"Al3": [10.48, 3.53, 3.18], "Al5": [0.65, 8.21, 4.54], "Al6": [9.59, 3.16, 6.19], "Al11": [7.8, 2.07, 4.08], "La22": [3.21, 6.16, 2.0], "La25": [6.43, 8.27, 9.54], "La27": [9.52, 8.68, 7.23], "La29": [9.2, 5.92, 4.94], "La30": [-0.61, 6.86, 1.85], "La32": [6.11, 0.06, 6.57], "La33": [9.13, 0.74, 9.22], "La37": [0.66, 0.56, 5.54], "La38": [0.34, 10.34, 2.02], "La40": [2.49, 2.91, 2.97], "La42": [8.49, 5.47, 8.9], "O43": [10.05, 6.39, 7.33], "O44": [8.26, 10.81, 7.34], "O47": [1.75, 4.43, 1.51], "O52": [10.32, 2.75, 1.62], "O54": [5.59, 7.66, 2.12], "O58": [8.04, 0.61, 5.07], "O61": [9.91, 10.53, 5.67], "O66": [6.89, 6.82, 7.7], "O67": [8.21, 8.11, 5.24], "O71": [6.96, 4.91, 1.33], "O72": [7.85, 1.59, 2.41], "O73": [5.16, 9.97, 8.37], "O75": [1.48, 7.92, 2.91], "O81": [10.4, 5.27, 3.08], "O82": [9.18, 3.15, 4.4], "O89": [-0.01, 1.74, 10.66], "O90": [10.43, 8.54, 3.1], "O93": [9.8, 1.46, 6.62], "O96": [8.71, 7.86, 9.38], "O98": [0.25, 7.2, 5.93], "O105": [1.78, 2.42, 6.76], "B106": [9.08, 0.25, 6.13]}}, {"charge": "+2", "unpaired_electrons": 1, "carriers": "on or beside the defect", "formation_energy_in_r2scan_ev": -4.94, "correction_included_in_hse06_ev": 0.49, "bonds_of_the_added_B": "O at 1.39, O at 1.40, O at 1.42 Å", "atoms_with_most_spin": [{"atom": "B106", "spin": 0.27}, {"atom": "La37", "spin": 0.17, "from_the_added_atom_angstrom": 3.1, "bonds": "O at 2.39, O at 2.43, O at 2.55, O at 2.62, O at 2.65, O at 2.65, O at 2.76 Å"}, {"atom": "La35", "spin": 0.13, "from_the_added_atom_angstrom": 3.2, "bonds": "O at 2.31, O at 2.46, O at 2.48, O at 2.52, O at 2.68, O at 2.82 Å"}, {"atom": "La27", "spin": 0.13, "from_the_added_atom_angstrom": 3.3, "bonds": "O at 2.36, O at 2.38, O at 2.52, O at 2.52, O at 2.55, O at 2.58 Å"}], "unpaired_electrons_tried_in_either_method": [1], "starts": {"HSE06": 1, "r²SCAN": 24}, "largest_force_ev_per_angstrom": 0.047, "relaxed_positions_of_atoms_that_moved_over_0.15_angstrom": {"Al3": [10.49, 3.51, 3.18], "Al4": [5.74, 8.99, 1.27], "Al5": [0.56, 8.19, 4.44], "Al6": [9.68, 3.29, 6.15], "Al8": [7.38, 5.67, 12.1], "Al9": [9.4, 1.18, 1.82], "Al11": [7.77, 2.22, 4.08], "Al13": [4.04, 8.0, -1.13], "Al14": [3.17, 6.1, 5.55], "Al15": [5.58, 4.58, 4.07], "Al16": [6.81, 6.27, 2.18], "Al17": [8.52, 9.94, 0.27], "Al18": [3.39, 0.02, 1.13], "Al19": [0.52, 6.16, 7.38], "Al20": [3.25, 1.44, 7.2], "La22": [3.1, 6.44, 2.13], "La23": [2.76, 9.28, 7.7], "La24": [2.51, 3.18, 10.21], "La25": [6.34, 8.2, 9.51], "La26": [5.92, 3.94, 7.17], "La27": [9.94, 8.9, 7.29], "La29": [9.33, 6.23, 4.84], "La30": [-0.67, 6.71, 1.81], "La31": [3.6, 9.91, 4.11], "La32": [6.06, 0.12, 6.68], "La33": [8.91, 0.51, 9.51], "La34": [5.78, 2.76, 1.06], "La35": [8.33, 9.83, 3.88], "La36": [10.6, 3.47, 11.39], "La37": [0.58, 0.5, 5.68], "La38": [0.31, 10.25, 2.19], "La40": [2.39, 3.11, 3.0], "La41": [5.94, 7.48, 5.78], "La42": [8.6, 5.55, 8.88], "O43": [10.15, 6.53, 7.28], "O44": [8.45, 10.94, 7.34], "O45": [4.23, 4.2, 11.39], "O46": [9.94, 8.82, 0.13], "O50": [4.8, 2.04, 6.78], "O52": [10.36, 2.64, 1.66], "O53": [10.21, 0.11, 3.03], "O54": [5.48, 7.39, 1.96], "O55": [6.85, 5.88, 3.9], "O56": [6.28, 1.88, 11.37], "O57": [4.13, 6.92, 9.72], "O58": [8.03, 0.82, 5.2], "O59": [6.72, 1.34, 8.81], "O60": [2.31, 4.81, 4.61], "O61": [11.91, 10.2, 7.16], "O62": [2.73, 0.66, 2.66], "O63": [5.74, 9.75, 5.02], "O64": [1.87, 10.45, 0.57], "O66": [6.7, 6.5, 7.73], "O67": [8.27, 8.21, 5.53], "O68": [3.16, 1.09, 8.94], "O69": [3.11, 11.17, 6.31], "O70": [4.09, 1.14, -0.02], "O71": [6.95, 4.72, 1.28], "O72": [7.8, 1.57, 2.46], "O73": [5.14, 9.86, 8.3], "O74": [-0.35, 7.29, 11.28], "O75": [1.2, 7.87, 2.77], "O76": [3.71, 7.2, 6.99], "O77": [9.62, 0.17, 0.4], "O78": [6.34, 3.08, 4.49], "O79": [11.08, 4.38, 6.06], "O80": [9.53, 5.12, -0.49], "O81": [10.41, 5.23, 3.06], "O82": [9.19, 3.21, 4.4], "O83": [7.36, 9.66, 1.56], "O84": [4.46, 4.36, 2.74], "O85": [6.38, 6.25, 10.82], "O86": [10.34, 9.92, 9.6], "O88": [7.25, 10.23, 10.66], "O90": [10.11, 8.18, 3.37], "O91": [1.2, 9.84, 4.56], "O93": [9.95, 1.56, 6.51], "O94": [2.33, 7.13, 11.75], "O95": [4.46, 10.07, 1.87], "O96": [8.65, 7.92, 9.3], "O98": [0.54, 7.31, 5.96], "O99": [4.82, 5.26, 5.51], "O100": [0.83, 4.78, 10.56], "O101": [8.37, 4.07, 6.95], "O102": [8.25, 6.82, 1.34], "O103": [3.5, 7.46, 4.39], "O105": [1.9, 2.41, 6.73], "B106": [8.98, 0.59, 6.23]}}, {"charge": "+1", "unpaired_electrons": 0, "carriers": "on or beside the defect", "lowest_of_the_charges_tried_at_fermi_levels": "above 3.90 eV", "formation_energy_in_r2scan_ev": -2.07, "correction_included_in_hse06_ev": 0.12, "bonds_of_the_added_B": "O at 1.47, O at 1.49, O at 1.52 Å", "unpaired_electrons_tried_in_either_method": [0, 2], "starts": {"HSE06": 1, "r²SCAN": 38}, "largest_force_ev_per_angstrom": 0.062, "relaxed_positions_of_atoms_that_moved_over_0.15_angstrom": {"Al4": [5.76, 9.0, 1.26], "Al5": [0.57, 8.18, 4.44], "Al6": [9.66, 3.22, 6.16], "Al8": [7.38, 5.68, 12.09], "Al11": [7.77, 2.16, 4.08], "Al13": [4.05, 8.01, -1.13], "Al14": [3.16, 6.08, 5.55], "Al15": [5.58, 4.56, 4.07], "Al16": [6.82, 6.27, 2.18], "Al17": [8.53, 9.98, 0.23], "Al18": [3.41, 0.02, 1.14], "Al19": [0.52, 6.16, 7.38], "Al20": [3.25, 1.43, 7.19], "La22": [3.11, 6.44, 2.13], "La23": [2.78, 9.3, 7.71], "La24": [2.52, 3.19, 10.19], "La25": [6.36, 8.22, 9.5], "La26": [5.92, 3.93, 7.18], "La27": [9.92, 8.96, 7.27], "La29": [9.33, 6.2, 4.86], "La30": [-0.67, 6.71, 1.82], "La31": [3.59, 9.93, 4.13], "La32": [6.11, 0.14, 6.66], "La33": [8.92, 0.54, 9.38], "La34": [5.79, 2.75, 1.07], "La35": [8.35, 9.86, 3.92], "La36": [10.61, 3.47, 11.38], "La37": [0.48, 0.5, 5.7], "La38": [0.29, 10.24, 2.19], "La40": [2.38, 3.11, 3.0], "La41": [5.94, 7.47, 5.75], "La42": [8.61, 5.56, 8.86], "O43": [10.15, 6.53, 7.26], "O44": [8.38, 10.88, 7.36], "O45": [4.23, 4.2, 11.38], "O46": [9.93, 8.83, 0.12], "O50": [4.8, 2.05, 6.77], "O52": [10.37, 2.65, 1.65], "O54": [5.5, 7.4, 1.96], "O55": [6.84, 5.86, 3.9], "O56": [6.31, 1.9, 11.38], "O57": [4.13, 6.93, 9.71], "O58": [8.0, 0.75, 5.15], "O59": [6.7, 1.39, 8.8], "O60": [2.3, 4.8, 4.63], "O61": [11.95, 10.18, 7.2], "O62": [2.8, 0.7, 2.66], "O63": [5.71, 9.73, 5.03], "O64": [1.87, 10.47, 0.59], "O65": [2.78, 9.47, 9.99], "O66": [6.71, 6.51, 7.73], "O67": [8.25, 8.17, 5.51], "O68": [3.16, 1.09, 8.94], "O69": [3.14, 11.17, 6.31], "O70": [4.12, 1.13, -0.03], "O71": [6.95, 4.72, 1.26], "O72": [7.81, 1.58, 2.43], "O73": [5.14, 9.88, 8.31], "O74": [-0.34, 7.32, 11.29], "O75": [1.21, 7.85, 2.76], "O76": [3.71, 7.2, 6.98], "O77": [9.64, 0.19, 0.37], "O78": [6.34, 3.05, 4.45], "O80": [9.54, 5.13, -0.49], "O81": [10.39, 5.21, 3.06], "O82": [9.19, 3.18, 4.4], "O83": [7.37, 9.69, 1.52], "O84": [4.45, 4.36, 2.74], "O85": [6.37, 6.27, 10.83], "O86": [10.33, 9.94, 9.6], "O88": [7.26, 10.27, 10.62], "O90": [10.13, 8.17, 3.37], "O91": [1.2, 9.83, 4.56], "O93": [9.92, 1.5, 6.53], "O94": [2.34, 7.14, 11.75], "O95": [4.47, 10.06, 1.87], "O96": [8.65, 7.91, 9.31], "O98": [0.56, 7.28, 5.94], "O99": [4.81, 5.24, 5.52], "O100": [0.83, 4.79, 10.57], "O101": [8.37, 4.07, 6.94], "O102": [8.26, 6.82, 1.35], "O103": [3.51, 7.44, 4.38], "O105": [1.89, 2.41, 6.76], "B106": [9.12, 0.32, 6.1]}}]}